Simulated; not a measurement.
{"film": "amorphous Ga₂O₃", "defect": "an oxygen vacancy", "series": "Oxygen vacancies in amorphous Ga₂O₃, from site to site", "method": "Plane-wave PAW DFT in our DFT code, at the one k-point (¼, ¼, ¼) and at the film's own fixed lattice. r²SCAN found the structures, with the middle of a smooth cutoff at 330 eV in the searches and then at 540 eV. HSE06, DD-PBE0 and HISS are single points at those structures, at 510 eV. DD-PBE0 has 1/ε∞ = 0.307 of exact exchange, by the film's calculated ε∞, and HISS is a double range-separated hybrid. An even number of electrons was relaxed without spin, and then tested for a lower magnetic state in r²SCAN, but in the hybrids only at saddles with a narrow gap. \"HSE06, relaxed\" is no single point, but has each structure converged again in HSE06. At each charge DFT relaxed starting structures about the site, and for a full shell that stayed there a learned potential proposed more. The lowest form at the site was taken, which needn't be the lowest in the cell. Where hops were searched, it then settled, step by step, into any lower minimum that it reaches with its electrons kept, either over less than 0.2 eV or, if that minimum is no hop away, by a way no higher than its lowest hop. Values are for the settled form unless they say otherwise. A vacancy lies at that O site of the perfect film which is left over when all O are matched to those by the least movement, so it can move while trapped electrons stay on some of the same metals. An ionised one often settles at another site, and its main level then includes that move. Annealing, which wasn't done, would let an ionised one find lower sites and the glass close up further about it, and so raise its levels. A formation energy has the Fermi level at the conduction edge, counts O from ½O₂ and H from ½H₂ at rest, and has Kumagai and Oba's correction for a charge's images. A level (q/q′) is the Fermi level at which those charges tie. Levels are counted from the same method's conduction edge in the perfect cell, with its atoms at rest, so a negative one is in the gap and a positive one in the band. That edge is at Γ, from a 2×2×2 mesh. Electrons that spread over more than a quarter of the atoms are the band's, and give no value. Atoms' shares and charges, lengths and harmonic wavenumbers are r²SCAN's. A free energy adds the ideal gas and three modes for each atom that comes or goes, and no other change in the film's vibrations or edges. To see whether the glass itself had relaxed, each full shell's form was undone, with any missing O put back in the best of up to 25 holes. A form one hop away wasn't, and may include such a gain. It's the end of one of the lowest few hops, and others may end lower. In, Ga and Zn count as bonded to O within 2.65, 2.35 and 2.5 Å, and to H within 2.45, 2.2 and 2.25. A bond to O is broken or made if it passes that by 0.15 Å on both sides. Coordinates are in Å from the O, the vacant site, the H or the middle of two H.", "film's_making": "The film is modelled by 8 cubic, periodic and stoichiometric cells of 180 atoms, with no surface and no hydrogen of their own. A learned potential cooled each from a melt, at 10 K/ps from 1,900 to 700 K, at no pressure. r²SCAN relaxed the cells to zero pressure, though a cube keeps a shear stress of about 1 GPa, and aged them: it put a vacancy (neutral, and +2) or a proton at each O, or a hydride beside each metal atom, relaxed, undid that and relaxed again, and kept any form that was over 0.04 eV lower with no O–O or metal–metal bond. A wider search can still find lower ones. A sputtered or ALD film isn't made so, and its structure may differ.", "known_errors": "At 34 sites r²SCAN's search was repeated with twice the effort and another seed. Of their 60 forms, 49 kept their energy within 0.05 eV. Seven came out lower, by up to 0.4 eV (about 30% of r²SCAN's gap), and four higher, by up to 0.75. Forms in five compositions were relaxed again in cells eight times as large, in r²SCAN at the lower cutoff and with no new search. Some bare vacancies then gave their electrons to the band, and fell by 0.4 to 1.5 eV (30% of r²SCAN's gap or more), so the small cell can hold forms that a film wouldn't. They were all three neutral ones whose filled level lay within 0.3 eV of the conduction edge, three of 13 from there to 0.7, and seven of nine at +1 within 0.6, but none of 13 deeper forms. With electrons kept at the defect, 39 levels moved by 0.05 eV (root mean square; 4% of that gap), and 81 formation energies by 0.06, but 20 others, in which more than five atoms move over 0.5 Å, by 0.18 (15%). At the same structures, 16 r²SCAN levels differed in VASP by 0.04 eV, and 40 formation energies by 0.07 (root mean squares; 3 and 5% of the gap). From each method's conduction edge, 29 levels lay on average 0.57 eV higher in r²SCAN than in the RPA with G₀W₀'s edge, and 0.40 higher in HSE06 (19 and 14% of G₀W₀'s gap). DD-PBE0's and HISS's differed from the RPA's by 2 and 5% of it (root mean squares), though their gaps are 17% wider. Where the ionised vacancy barely stays at its site, how far it settles depends on the search. ", "lab_check": "We found no measured thermodynamic level or formation energy of this defect in an amorphous film, so those and their trends with composition are unchecked. In crystalline ZnO, each method makes the vacancy deep, with no stable +1 charge, as is observed. Its filled level's depth there was 32% (1.0 eV) less than its absorption peak's energy in HSE06, which misses our bar of 0.8 eV, and 9 to 11% less in DD-PBE0 and HISS. With no bar set, 53 neutral vacancies' filled levels in amorphous InGaZnO₄ were compared with the mean optical depths of states in two sorts of transistor, which were put down to vacancies only by comparison with DFT. On average HSE06's were 17 and 31% too shallow, DD-PBE0's 36 and 13% too deep, and HISS's within 15%. HSE06's gap of amorphous InGaZnO₄ is 21% under measured ones, and DD-PBE0's and HISS's are 8 to 9% over.", "cell": {"atoms": "Ga72 O108", "side_Å": 12.74, "film's_density_g/cm³": 5.26}, "site": "cell 3, site 104 (Ga3), an O that was chosen at random, apart from its cell's others", "that_O_in_the_perfect_film": {"its_metals_(and_how_many_O_each_has)": "Ga at 1.81 Å (5 O), Ga at 1.87 Å (5 O), Ga at 1.92 Å (5 O)", "Bader_charge_e": -1.32, "electron's_potential_energy_over_the_mean_at_O_eV": -0.03, "atoms_within_3.5_Å_xyz": "O 0.00 0.00 0.00; Ga -0.40 -1.18 -1.32; Ga 1.57 -0.63 0.78; Ga -0.98 1.34 0.96; O 0.67 0.11 2.40; O 1.43 -1.98 -0.67; O 0.59 2.52 0.52; O -1.97 -0.17 1.84; O -2.01 -0.34 -2.01; Ga -0.67 -1.28 2.49; O -2.21 1.84 -0.37; O 0.10 1.47 -2.66; Ga 0.52 2.73 -1.37; O 3.09 0.30 0.32; O 0.58 -1.09 -2.96; O -0.45 -2.88 1.54; O -1.30 -2.81 -1.23"}, "cell's_gap_eV": {"r²SCAN": 2.41, "HSE06": 3.58, "DD-PBE0": 4.88, "HISS": 4.64, "HSE06, relaxed": 3.61}, "calculated_static_permittivity_in_the_correction": 11.1, "charges": [{"charge": "+2", "starting_structures": "30, of which 1 went to another place or bonding", "film's_change": {"furthest_move": "O by 1.38 Å", "move_over_0.5_Å": "5 O and 2 Ga", "bonds_broken": "6 Ga–O", "bonds_made": "4 Ga–O"}, "atoms_within_3.5_Å_xyz": "O -1.48 0.69 -0.31; Ga -0.57 -0.61 -1.46; O 0.98 -1.21 -0.65; Ga 1.65 -0.59 0.91; Ga -0.86 1.25 1.30; O 0.61 0.32 2.16; O 0.64 2.40 0.53; O 0.01 1.26 -2.45; O -2.00 -0.24 2.10; Ga 0.52 2.67 -1.33; O -1.29 -2.56 -1.35; O 3.16 0.29 0.34; O -2.24 -0.34 -2.36; O 0.41 -1.09 -3.20; Ga -3.34 0.24 -0.91; O -0.55 -3.09 1.51", "formation_energy_eV": {"r²SCAN": 4.94, "HSE06": 5.23, "DD-PBE0": 6.4, "HISS": 6.32, "HSE06, relaxed": 5.28}, "of_which_the_images'_correction_in_r²SCAN_eV": 0.45, "a_lower_form_one_hop_away": {"hop": "the vacancy moves", "barrier_in_r²SCAN_eV": 0.25, "formation_energy_eV": {"r²SCAN": 4.18, "HSE06": 4.42, "DD-PBE0": 5.55, "HISS": 5.44, "HSE06, relaxed": 4.48}}}, {"charge": "+1", "starting_structures": "4, of which 1 gave electrons to the conduction band", "trapped_electrons": {"of_the_highest_filled_level": "Ga with 4 O has 28% (and gains 0.46 e), Ga with 4 O has 8% (and gains 0.14 e), Ga with 5 O has 6% (and gains 0.08 e)", "closest_of_those_metals": "Ga–Ga at 2.96 Å, against 2.93 in the perfect film"}, "film's_change": {"furthest_move": "Ga by 0.90 Å", "move_over_0.5_Å": "1 Ga and 1 O", "bonds_broken": "4 Ga–O", "bonds_made": "2 Ga–O"}, "trapped_electrons'_Kohn–Sham_level_eV": {"r²SCAN": -1.07, "HSE06": -1.66, "DD-PBE0": -2.77, "HISS": -2.25, "HSE06, relaxed": -1.65}, "formation_energy_eV": {"r²SCAN": 5.2, "HSE06": 5.33, "DD-PBE0": 6.01, "HISS": 6.21, "HSE06, relaxed": 5.35}, "of_which_the_images'_correction_in_r²SCAN_eV": 0.12}, {"charge": "0", "starting_structures": "36, of which 7 gave electrons to the conduction band", "trapped_electrons": {"of_the_highest_filled_level": "Ga with 4 O has 23% (and gains 0.75 e), Ga with 4 O has 15% (and gains 0.46 e)", "closest_of_those_metals": "Ga–Ga at 2.54 Å, against 2.93 in the perfect film"}, "film's_change": {"furthest_move": "O by 0.46 Å", "bonds_broken": "1 Ga–O", "bonds_made": "1 Ga–O"}, "atoms_within_3.5_Å_xyz": "Ga -0.36 -0.92 -1.17; Ga 1.46 -0.66 0.58; Ga -0.97 1.39 1.14; O 0.49 0.26 2.22; O 0.59 2.44 0.51; O -1.98 -0.23 1.76; O 1.52 -2.11 -0.71; O -2.15 1.81 -0.26; Ga -0.67 -1.36 2.41; O -2.02 -0.26 -1.99; O 0.10 1.45 -2.58; O 3.01 0.31 0.26; Ga 0.52 2.78 -1.36; O 0.60 -1.09 -2.91; O -1.26 -2.63 -1.27; O -0.50 -3.02 1.54; O 2.23 -2.01 1.73", "trapped_electrons'_Kohn–Sham_level_eV": {"r²SCAN": -1.61, "HSE06": -2.34, "DD-PBE0": -3.47, "HISS": -2.99, "HSE06, relaxed": -2.35}, "formation_energy_eV": {"r²SCAN": 4.23, "HSE06": 4.09, "DD-PBE0": 4.24, "HISS": 4.61, "HSE06, relaxed": 4.09}}], "level_(+2/0)_from_the_conduction_edge_eV": {"r²SCAN": -0.36, "HSE06": -0.57, "DD-PBE0": -1.08, "HISS": -0.86, "HSE06, relaxed": -0.6}, "that_level_with_the_lower_forms_one_hop_away_eV": {"r²SCAN": 0.02, "HSE06": -0.17, "DD-PBE0": -0.65, "HISS": -0.42, "HSE06, relaxed": -0.19}, "stable_charge_at_the_conduction_edge,_before_any_hop": {"r²SCAN": "0", "HSE06": "0", "DD-PBE0": "0", "HISS": "0", "HSE06, relaxed": "0"}, "those_methods_agree_on_it": true, "levels_with_every_charge_at_the_chosen_site_eV": {"(+2/+1)": {"r²SCAN": 0.26, "HSE06": 0.09, "DD-PBE0": -0.39, "HISS": -0.11, "HSE06, relaxed": 0.07}, "(+1/0)": {"r²SCAN": -0.97, "HSE06": -1.24, "DD-PBE0": -1.77, "HISS": -1.61, "HSE06, relaxed": -1.26}}, "correlation_energy_U_there,_the_second_electron's_level_less_the_first's_eV": {"r²SCAN": -1.23, "HSE06": -1.34, "DD-PBE0": -1.38, "HISS": -1.5, "HSE06, relaxed": -1.33}, "notes": ["At charge +2, the film doesn't go back once the defect is undone, but in r²SCAN stays 0.26 eV over where it began.", "In r²SCAN, the other charge is the stable one after that hop."], "note_on_the_runs": "A run of rough relaxations has up to four, with the time of all and the steps of the longest.", "run_times": ["rough r²SCAN relaxations of a search, in our DFT code, 30 runs (179 to 180 atoms): 42 to 544 s each on 8 vCPUs (AMD EPYC, Intel Xeon).", "relaxations with a learned potential, and not DFT, 2 runs (179 atoms): 7 s each on one shared H100.", "r²SCAN relaxation and single point, in our DFT code, 5 runs (179 to 180 atoms): 239 to 479 s each on 8 vCPUs (AMD EPYC).", "single points in HSE06, DD-PBE0, HISS, with the search for lower states, in our DFT code, 4 runs (179 to 180 atoms): 35 to 88 s each on one H200.", "HSE06 relaxation and single point, in our DFT code, 4 runs (179 to 180 atoms): 22 to 38 s each on one H200.", "rough r²SCAN relaxations of a search, in our DFT code (179 atoms): 140 s on 4 vCPUs (AMD EPYC).", "the molecule O₂ in each method, in our DFT code (2 atoms): 46 s on one H200.", "r²SCAN force constants by finite differences, in our DFT code (180 atoms): 187 s on 8 vCPUs (AMD EPYC).", "single points in r²SCAN, HSE06, DD-PBE0, HISS, with the search for lower states, in our DFT code (180 atoms): 117 s on one H200.", "single points in HSE06, with the search for lower states, in our DFT code (180 atoms): 40 s on one H200."]}